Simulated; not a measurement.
{"formula": "Ho", "space_group": "P6_3/mmc", "property": "optical response and colour of a metal", "method": {"name": "r²SCAN", "program": "our DFT code", "known_error": "In our tests on 21 metals, its reflectance near 633 nm missed the measured one by 4 percentage points in the median, but by 19 to 28 in copper, TiN and AuAl₂, and in an earlier test by 38 in VN."}, "notes": ["The spectrum is that of independent particles, without local fields or spin–orbit coupling. The free electrons' damping isn't calculated, but taken as 0.1 eV. The transitions between bands are smeared by 0.1 eV, and their lifetimes, which would smooth peaks and dips, are left out.", "A reflectance is a flat surface's at normal incidence, and the colour is that of its mirror reflection in daylight. They and ε are means over polarisations. The film is free-standing and has that mean ε, and the sunlight is AM1.5G. The sphere is far smaller than the wavelength, and a value for a range is a mean over photon energy.", "These are the figures of the magnetic order that is given, and can change much with that order. The plasma energy and colour can be far off if the moments are false. The 4f electrons of Ho are held in the core, so every transition from or to them is missing.", "The lowest plasmon is taken as the first energy at which ε₁ rises through zero with an ε₂ under 2, or under 5 if that zero is sharp. The strongest peak of energy loss can lie far higher.", "The remaining notes are on the crystal's structure and ground state.", "Ho is calculated as trivalent, with its 4f electrons held in the core, so their moment and levels are left out. Its PAW file is pslibrary's, regenerated with an added f projector that was set by agreement with VASP.", "r²SCAN can give a metal moments that are too large, or that the real one lacks, and can choose the wrong order."], "caution": "The crystal's structure or ground state is in some doubt; see the notes after the results.", "values": {"unscreened_plasma_energy_of_free_electrons_eV": 3.35, "least_unscreened_plasma_energy_over_polarisations_eV": 3.14, "polarisation_of_plasmon_and_onset": "along c", "lowest_plasmon_eV": 7.56, "interband_onset_eV": null, "reflectance_percent": {"450 nm": 54, "550 nm": 54, "633 nm": 52, "650 nm": 52}, "permittivity_at_633_nm": {"ε1": 1.4, "ε2": 19}, "interband_ε2": {"0.5 eV": 26, "0.75 eV": 24, "1 eV": 25, "1.25 eV": 24, "1.5 eV": 22, "2 eV": 19, "3 eV": 13, "5 eV": 3.4}, "colour_CIELAB": {"L*": 78, "a*": -1, "b*": -1, "C*": 1}, "sunlight_absorbed_by_an_opaque_piece_percent": 45, "daylight_through_a_10_nm_film_percent": 24, "width_of_hyperbolic_range_eV": 0.0, "absorption_of_a_small_sphere_in_water_um2_per_um3": {"400 to 700 nm": 16, "700 to 1350 nm": 5.6}, "mean_interband_ε2_from_800_to_2500_nm": 24}, "structure": {"cell": {"a": 3.577, "c": 5.72}, "sites": [["Ho", "2c", "1/3", "2/3", 0.25]], "relaxed_in": "r²SCAN", "starting_structure": "a measured one from the Crystallography Open Database"}, "ground_state": {"method": "r²SCAN", "program": "our DFT code", "energy_above_hull_meV_per_atom": 0, "magnetic_order_without_4f_moments": "ferromagnetic", "kind_of_order_is_decided_in_this_method": false}, "notes_on_the_results": {"notes": ["The free electrons' plasma energy is 3.35 eV (3.1 across c and 3.7 along c). The plasmon is given for light polarised along c, where the crystal conducts best. That polarisation's ε₁ first rises through zero at 0.70 eV, but with an ε₂ of 21 that is too damped to count as a plasmon. The lowest zero that is sharp, or has little loss, is the plasmon at 7.56 eV. By axis, the lowest plasmons are: 7.91 eV (a zero at 0.74 eV is too damped) across c and 7.56 eV (a zero at 0.70 eV is too damped) along c.", "For light polarised along c, the ε₂ of the transitions between bands is already over 1 at 0.3 eV, the lowest energy that is looked at, so no onset is given. A clear window, in which it stays under 1 just above the plasmon, is looked for only where the plasmon lies under 5 eV.", "At 633 nm, by axis, ε is 3.4 + 19i across c and −2.6 + 20i along c. Depending on the polarisation, it reflects 50% across c and 56% along c, a contrast of 6 points.", "Between 0.5 and 5 eV, a small sphere of it in water absorbs with its most prominent peak at 4.67 eV, where its cross-section for each volume is 118 μm² per μm³ and ε is −2.7 + 3.5i for the polarisation that absorbs most. The sphere's plasmon needs ε₁ near −3.5 and a small ε₂.", "From 1.71 eV to 2.19 eV, ε₁ is negative for one polarisation and positive for another, and that is the widest of several such stretches. But to count as hyperbolic it has to be larger in size than ε₂ in both, and no such range is 0.05 eV wide. Within that stretch it comes nearest at 1.84 eV, where ε is 3.3 + 18i across c and −4.1 + 22i along c.", "The remaining notes are on the crystal's structure and ground state.", "The magnetic order is undecided, since the lowest states are too close to rank with confidence."]}, "run_times": {"this_property": ["Our DFT code, r²SCAN single point with independent-particle optics (2 atoms, 4,332 k-points, 28 empty bands, spin-polarised): 4.2 min on 4 vCPUs (AMD EPYC)."]}}